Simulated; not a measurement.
{"formula": "Na2TlPuCl8", "space_group": "P2/m", "property": "magnetic ground state among collinear orders", "method": {"name": "r²SCAN+U (U = 1 eV on Pu)", "program": "dft", "known_error": "Our tests don't give its error for the magnetic order of a compound of Np or Pu, and it can choose the wrong order, or give one to a crystal that really has none."}, "notes": ["The moments are spins alone, and a site's is that within a sphere whose radius is about 0.4 of its atom's shortest bond.", "The values with spin–orbit coupling rest on a further run, with no atom moved and the spins started along c. All the others leave it out. A small change in an actinide's spin doesn't show that the coupling matters little.", "The moments on plutonium are the spins alone, without the orbital moment, which opposes the spin and is usually as large or larger. The real moments on plutonium, and their order, may be quite different, or they may vanish. With five 5f electrons plutonium's real moment is about 1 μB at most, and with six it is zero, so a larger spin here doesn't mean a larger real moment.", "The ground state's two gaps alone don't show whether spin–orbit coupling has inverted the bands.", "With spin–orbit coupling a gap in r²SCAN+U is usually too narrow, unless the bands are inverted, so it needn't be nearer the real one than the gap without."], "caution": "Some of these results are doubtful; see the notes after them.", "values": {"magnetic_order": "antiferromagnetic", "kind_of_order_is_decided_in_this_method": false, "net_moment_μB_per_formula_unit": 0.0, "site_moments_μB": {"Pu": [4.69, -4.69]}, "with_spin_orbit": {"sizes_of_spin_moments_μB": {"Pu": 4.52}}, "without_it_on_the_same_k_points": {"sizes_of_spin_moments_μB": {"Pu": 4.69}}, "list_of_orders": [{"order": "the ground state's order (spins opposed in none of the Pu–Pu pairs at 6.26 Å, all at 6.42 Å and all at 8.35 Å)", "energy_meV_per_magnetic_atom": -0.4}, {"order": "spins opposed in all of the Pu–Pu pairs at 6.26 Å, none at 6.42 Å and all at 8.35 Å", "energy_meV_per_magnetic_atom": -0.2}, {"order": "spins opposed in none of the Pu–Pu pairs at 6.26 Å, all at 6.42 Å and none at 8.35 Å", "energy_meV_per_magnetic_atom": -0.2}, {"order": "spins opposed in all of the Pu–Pu pairs at 6.26 Å, all at 6.42 Å and all at 8.35 Å", "energy_meV_per_magnetic_atom": -0.2}, {"order": "parallel spins", "energy_meV_per_magnetic_atom": 0}]}, "structure": {"cell": {"a": 6.261, "b": 8.349, "c": 6.418, "beta": 92.96}, "sites": [["Na", "2i", 0, 0.249, 0], ["Tl", "1g", 0.5, 0, 0.5], ["Pu", "1h", 0.5, 0.5, 0.5], ["Cl", "2m", 0.2513, 0, 0.1815], ["Cl", "2n", 0.2332, 0.5, 0.163], ["Cl", "4o", 0.2754, 0.2425, 0.6588]], "relaxed_in": "r²SCAN+U (U = 1 eV on Pu)", "starting_structure": "a calculated one from the Alexandria database"}, "ground_state": {"method": "r²SCAN+U", "program": "dft", "energy_above_hull_meV_per_atom": 30}, "notes_on_the_results": {"notes": ["By their coarse meshes of k-points, the list's energies can be several meV off.", "The lowest orders that were compared lie within 1 meV per magnetic atom of each other, so in this method the crystal would order only below about 10 K, if at all, unless other pairs of spins couple more strongly.", "The magnetic order is undecided, since the lowest states are too close to rank with confidence. One of them has a net moment of 5.0 μB per formula unit, and the values are for another. Spins are parallel out to 6.26 Å, and opposed in all of the Pu–Pu pairs at 6.42 Å and in all at 8.35 Å. The spins form alternating (011) layers, 5.1 Å apart. With its spins parallel, the net moment is 5.00 μB per formula unit, which counts the spin outside the spheres too.", "This is the lowest state found from eight collinear starts. The list's distances and energies, per Pu, are from rougher runs with fewer k-points, on the structure relaxed from parallel spins. With the full k-points, and relaxed only where that promised a gain, this state lies 0.3 meV per Pu below parallel spins. Relaxing this order promised next to no gain, so its structure is the one to which the parallel start relaxed. The list leaves out further states, from 0.0 up.", "The electrons with a U may settle in several states, and this is the lowest that a search found in this cell."]}}